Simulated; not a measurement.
{"formula": "K2LiRuF6", "space_group": "I4/mmm", "property": "magnetic ground state among collinear orders", "method": {"name": "r²SCAN", "program": "dft", "known_error": "On insulators without a U in our tests, it told rightly whether a magnet has a net moment or is an antiferromagnet in 124 of 135, missed measured ordered moments by 0.4 μB on average, and gave an order to 9 of 22 that really have none. Its competing phases and elements may have used any of our builds. Put on one zero, their energies agreed within 0.13 meV per atom in nine of ten, but about one magnetic run in fifty ended in another state."}, "notes": ["The moments are spins alone, and a site's is that within a sphere whose radius is about 0.4 of its atom's shortest bond. That holds only a third to three quarters of a 4d or 5d ion's spin.", "A label such as F2 counts that element's sites, in the structure's order."], "caution": "Some of these results are doubtful; see the notes after them.", "structure": {"cell": {"a": 5.657, "c": 8.152}, "sites": [["K", "4d", 0, 0.5, 0.25], ["Li", "2a", 0, 0, 0], ["Ru", "2b", 0, 0, 0.5], ["F", "4e", 0, 0, 0.2492], ["F", "8h", 0.2527, 0.2527, 0]], "relaxed_in": "r²SCAN", "starting_structure": "a calculated one from the Open Quantum Materials Database"}, "values": {"magnetic_order": "antiferromagnetic", "kind_of_order_is_decided_in_this_method": true, "net_moment_μB_per_formula_unit": 0.0, "site_moments_μB": {"Ru": [0.63, -0.63], "F2": [0.03, -0.03]}, "list_of_orders": [{"order": "the ground state's order (spins opposed in all of the Ru–Ru pairs at 5.66 Å and half at 5.71 Å)", "energy_meV_per_magnetic_atom": -1.3}, {"order": "spins opposed in half of the Ru–Ru pairs at 5.66 Å and half at 5.71 Å", "energy_meV_per_magnetic_atom": -0.7}, {"order": "spins opposed in none of the Ru–Ru pairs at 5.66 Å and all at 5.71 Å", "energy_meV_per_magnetic_atom": 0.0}, {"order": "parallel spins", "energy_meV_per_magnetic_atom": 0}]}, "ground_state": {"method": "r²SCAN", "program": "dft", "energy_above_hull_meV_per_atom": 0}, "notes_on_the_results": {"notes": ["By their coarse meshes of k-points, the list's energies can be several meV off.", "The crystal's relaxation began in space group I4/m with 10 atoms in the primitive cell, and ended within 0.03 Å of the higher symmetry of space group I4/mmm.", "Spins are opposed in all of the Ru–Ru pairs at 5.66 Å and in half at 5.71 Å. The spins form alternating (110) layers, 4.0 Å apart.", "This is the lowest state found from five collinear starts. The list's distances and energies, per Ru, are from rougher runs with fewer k-points, on the structure relaxed from parallel spins. With the two compared states relaxed and with the full k-points, this state lies 1.3 meV per Ru below parallel spins. The list leaves out the state without moments, which lies at +450.", "Without a U, the gap in r²SCAN of a compound with moments on an open d shell can be several times too narrow.", "The ground state leaves out spin–orbit coupling, which is strong on Ru, and can change or remove the moments, and with them the order and any gap."]}}